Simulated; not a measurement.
{"formula": "PdSnAs", "space_group": "F-43m", "property": "Mössbauer parameters", "of": {"nucleus": "119Sn"}, "method": {"name": "r²SCAN", "program": "dft", "known_error": "In our tests its isomer shifts missed 27 measured ones by 0.12 mm/s on average, and its splittings were typically a quarter off, and too large for tin(II)."}, "notes": ["The parameters are for atoms at rest. Velocities are for the γ ray of 23.87 keV.", "The isomer shift is against CaSnO₃ or SnO₂, from the density at the nucleus by a straight line that is fitted to the measured shifts of 27 sites. How well it ranks similar crystals hasn't been tested.", "The values leave out spin–orbit coupling."], "structure": {"cell": {"a": 6.313}, "sites": [["Pd", "4a", 0, 0, 0], ["Sn", "4c", 0.25, 0.25, 0.25], ["As", "4d", 0.75, 0.75, 0.75]], "relaxed_in": "r²SCAN", "starting_structure": "a calculated one from the Alexandria database"}, "values": {"sites": {"Sn": {"isomer_shift_mm_per_s": 2.42, "quadrupole_splitting_mm_per_s": 0}}}, "ground_state": {"method": "r²SCAN", "program": "dft", "energy_above_hull_meV_per_atom": 150, "magnetic_order": "none"}, "notes_on_the_results": {"notes": ["By Löwdin's projections, Sn's valence shell holds 1.56 s and 2.29 p electrons. These counts move charge from anions to cations, so they compare only between sites with like neighbours, and to about 0.03 electron. In a few test crystals an s electron was worth about +3.6 mm/s of shift, and a p electron −0.4.", "The remaining notes are on the crystal's structure and ground state.", "Another structure of this formula, one from Alexandria in space group P2_1/c, lies 137 meV per atom below the crystal."]}, "run_times": {"this_property": ["r²SCAN single point with electric field gradients, 2 runs (3 atoms): 24 s (18×18×18 k-mesh) and 46 s (25×25×25 k-mesh) on 4 vCPUs (Intel Xeon).", "r²SCAN single point (3 atoms, 15×15×15 k-mesh): 21 s on 4 vCPUs (Intel Xeon).", "Together these used 6.1 vCPU-minutes."]}}